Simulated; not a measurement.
{"formula": "Ca2FeNpO6", "space_group": "P-1", "property": "refractive index and optical absorption", "method": {"name": "r²SCAN+U by independent particles, moved to HSE06's gap, without excitons, local fields, phonons or spin–orbit coupling", "program": "dft", "known_error": "We have no test on magnets, and in our tests on 54 other crystals with direct gaps over 1.2 eV, it missed the refractive index measured below the gap by 3% on average."}, "notes": ["In a magnet one shift for all transitions is crude, and those within an ion's own shell, which colour many such crystals, are missing. With Np, spin–orbit coupling could lower the edge by anything from almost nothing to about 1.2 eV, and no value from this spectrum is corrected for that. If p, d or f levels of Np form a band edge, spin–orbit coupling mixes them, which can brighten a weak or forbidden transition, though not one that parity forbids, and can shrink the spread between polarisations. r²SCAN+U misplaces the f levels of Np, so the transitions from or to them are unreliable.", "Spin–orbit coupling, which is left out, splits a partly filled f shell, and may change the gap and this spectrum markedly.", "The onsets share the error of HSE06's gap. We have no test on such magnets, and in our tests on four magnetic dioxides of actinides HSE06 missed the measured gap by 0.3 eV on average.", "Coordinates of k are in the reciprocal axes of the conventional cell.", "The remaining notes are on the crystal's structure and ground state.", "A partly filled 5f shell has several states in r²SCAN, and a calculation can end in one that is up to 0.1 eV per atom above the lowest, with another gap and another ranking of the magnetic orders.", "The ground state's moments on neptunium are the spins alone, without the orbital moments that spin–orbit coupling brings. The real moments on neptunium, and their order, may be quite different, or they may vanish.", "r²SCAN puts the filled 5f levels of neptunium too high and the empty ones too low, so the real gap may be much wider than r²SCAN's, as it was by 1.5 to 2 eV in our tests of three dioxides.", "With spin–orbit coupling a gap in r²SCAN+U is usually too narrow, so it needn't be nearer the real one than the gap without.", "r²SCAN+U can choose the wrong magnetic order, or give one to a crystal that really has none.", "With a U, an order of the d orbitals can distort a crystal far more than it really does."], "caution": "The crystal's structure or ground state is in some doubt; see the notes after the results.", "values": {"refractive_index_at_long_wavelengths": 2.2, "electronic_permittivity": 4.85, "refractive_index_at_589_nm": 2.4, "refractive_index_at_589_nm_by_polarisation": {"at 42° from c": 2.29, "at 46° from a": 2.39, "at 42° from b": 2.5}, "birefringence_at_long_wavelengths": 0.089, "birefringence_at_589_nm": 0.209, "abbe_number": null, "onset_of_direct_absorption_at_1_per_μm_eV": 2.25, "onset_above_band_gap_eV": 0.55, "onset_of_direct_absorption_at_10_per_μm_eV": 3.29, "direct_absorption_at_589_nm_per_μm": 0, "efficiency_of_an_ideal_solar_cell_0.5_μm_thick_by_direct_absorption_percent": 11.4}, "structure": {"cell": {"a": 5.605, "b": 5.66, "c": 5.684, "alpha": 91.38, "beta": 119.25, "gamma": 118.21}, "sites": [["Ca", "2i", 0.4934, 0.2158, 0.7559], ["Fe", "1a", 0, 0, 0], ["Np", "1g", 0, 0.5, 0.5], ["O", "2i", 0.1293, 0.8188, 0.822], ["O", "2i", 0.134, 0.8108, 0.3239], ["O", "2i", 0.4742, 0.6168, 0.7446]], "relaxed_in": "r²SCAN+U (U = 2.5 eV on Fe)", "starting_structure": "a calculated one from the Alexandria database"}, "ground_state": {"method": "r²SCAN+U", "program": "dft", "energy_above_hull_meV_per_atom": 67, "magnetic_order": "ferromagnetic"}, "notes_on_the_results": {"notes": ["Every transition is moved up by 0.95 eV, which makes the least direct gap 2.25 eV, as in HSE06. The band gap in HSE06 is 1.69 eV, and without a phonon or the flip of a spin nothing is absorbed between the two.", "The transition across r²SCAN+U's least direct gap, at a point near k = (−0.59, 0.09, 0.11), is weak: its Kane energy 2|p|²/m is 0.07 eV, as a mean over polarisations. No transition at that point up to 3.0 eV higher has a mean Kane energy of 1 eV.", "Some polarisation reaches 1 per μm at 2.25 eV, and at 2.48 eV all of them do, a spread of 0.23 eV. The first polarisation lies at 53° from c and the last at 44° from c, 84° apart.", "Up to 9 eV, the mean ε₂, smoothed by 0.1 eV, has peaks of 1.3 at 2.5 eV, 3.2 at 3.8 eV, 4.0 at 4.7 eV and 3.8 at 7.3 eV.", "The mean index doesn't rise from 656 nm to 486, where it is 2.33 and 2.32, so it has no Abbe number.", "Sunlight (AM1.5G) offers 22.6 mA/cm² above the band gap of 1.69 eV, of which a film 500 nm thick on a mirror, with no reflection at its front, absorbs 9.1 by direct transitions. With only the radiative loss of a perfect absorber with that gap, a film's efficiency would be 11.4%.", "The remaining notes are on the crystal's structure and ground state.", "The crystal's relaxation moved far from the starting structure.", "The crystal's relaxation began in space group R-3 with 10 atoms in the primitive cell, and didn't keep that symmetry."]}, "run_times": {"this_property": ["HSE06 single point with band energies, 2 runs (10 atoms, 60 k-points, bands at 9 k-points, spin-polarised): 7.3 min each on 16 vCPUs (Intel Xeon).", "PBEsol+U single point, 2 runs (10 atoms, 3×3×3 k-mesh, spin-polarised): 13 to 15 s each on 4 vCPUs (Intel Xeon).", "PBEsol+U search for the lowest filling of the orbitals (10 atoms, 3×3×3 k-mesh, spin-polarised, light settings): 45 s on 4 vCPUs (Intel Xeon).", "r²SCAN+U single point with independent-particle optics, 2 runs (10 atoms, 392 k-points, spin-polarised): 95 s (1 k-point for the optics, 41 empty bands) and 6.2 min (57 empty bands, k·p interpolation between the k-points) on 16 vCPUs (Intel Xeon).", "Together these used 6.1 vCPU-hours."]}}